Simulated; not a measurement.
{"formula": "ThRu2Si2", "space_group": "I4/mmm", "property": "electric field gradients and quadrupole couplings", "method": {"name": "r²SCAN", "program": "dft", "known_error": "In our tests on 74 crystals, 83 quadrupole couplings of various elements lay typically 10% from the measured ones, and within 25% four times in five, though small ones can be far off."}, "notes": ["The gradients are for atoms at rest. Vzz is the tensor's principal value of largest size. A coupling is the size of eQVzz/h, for the isotope's tabulated quadrupole moment Q (Stone, IAEA, INDC(NDS)-0833, 2021).", "Spin–orbit coupling is left out, which can move the gradients at and beside Th. In our tests it moved some heavy elements' by next to nothing, and Bi's in Bi₂Se₃ by over half.", "We haven't compared a gradient at Th with measurement, so the known error doesn't cover it."], "caution": "Some of these results are doubtful; see the notes after them.", "structure": {"cell": {"a": 4.209, "c": 9.744}, "sites": [["Th", "2a", 0, 0, 0], ["Ru", "4d", 0, 0.5, 0.25], ["Si", "4e", 0, 0, 0.3664]], "relaxed_in": "r²SCAN", "starting_structure": "a calculated one from the Materials Project"}, "values": {"sites": {"Th": {"Vzz_1e21_V_per_m2": -35.1, "asymmetry": 0.0, "isotope": "229Th", "quadrupole_coupling_size_MHz": 2643, "highest_NQR_line_MHz": 793}, "Ru": {"Vzz_1e21_V_per_m2": 2.45, "asymmetry": 0.0, "Vzz_axis": "along c", "isotope": "101Ru", "quadrupole_coupling_size_MHz": 27.3, "highest_NQR_line_MHz": 8.19}, "Si": {"Vzz_1e21_V_per_m2": 2.14, "asymmetry": 0.0}}}, "ground_state": {"method": "r²SCAN", "program": "dft", "energy_above_hull_meV_per_atom": 0, "magnetic_order": "none"}, "notes_on_the_results": {"notes": ["By Löwdin's projections, Ru's d orbitals hold 7.50 electrons, and dxy + dx²−y² − (dxz + dyz)/2 − dz² is −0.15, with z along the axis of Vzz. These counts move charge from anions to cations, so they compare only between sites with like neighbours, and to about 0.03 electron. A positive imbalance makes Vzz more positive, but uneven p orbitals, which aren't counted, often outweigh it.", "At Th and Si, a coarser mesh of k-points may change the gradient by up to a quarter, or by 0.04 × 10²¹ V/m² where it is small."]}, "run_times": {"this_property": ["r²SCAN single point with electric field gradients, 2 runs (5 atoms): 10 s (2,025 k-points) and 18 s (4,800 k-points) on 4 vCPUs (AMD EPYC).", "r²SCAN single point (5 atoms, 1,125 k-points): 8 s on 4 vCPUs (AMD EPYC).", "Together these used 2.4 vCPU-minutes."]}}